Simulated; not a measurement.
{"formula": "ZnGa2TeS3", "space_group": "P1", "property": "Raman spectrum", "method": {"name": "harmonic modes at Γ, from force constants, Born charges and Raman tensors by perturbation theory in r²SCAN, with Placzek's formula for a powder's areas at 532 nm and 300 K, off resonance", "program": "The DFT code, with our own scripts for the modes, their symmetries and their areas", "known_error": "In our tests on 40 insulators, half of 110 measured Raman lines were met within 1.4%, and nine in ten within 7%; the line of largest area was the one that is measured strongest in 8 of 10 crystals (whose spectra we took from memory), and no efficiency was set against a measured one."}, "notes": ["Strongest means of largest area. Widths aren't calculated, and a narrow line may stand taller.", "Only a few kinds of bond are examined in naming a mode's motion, so it may also stretch others.", "Stability away from Γ wasn't calculated.", "The values leave out spin–orbit coupling.", "The remaining notes are on the crystal's structure and ground state.", "The gap in r²SCAN is typically 20 to 30% too narrow, by our tests."], "caution": "Some of these results are doubtful; see the notes after them.", "values": {"lines_allowed_by_symmetry": 18, "strongest_line_cm-1": 194, "strongest_line_percent_of_area": 36, "strongest_line_efficiency_1e-9_per_cm_per_sr": 1700, "total_efficiency_1e-9_per_cm_per_sr": 4600, "lines": [{"frequency_cm-1": 84, "symmetry": "A", "area_percent_of_strongest": 13, "kinetic_energy_and_motion": "Te 35%, Zn 31%, Ga 20%"}, {"frequency_cm-1": 99, "symmetry": "A", "area_percent_of_strongest": 6, "kinetic_energy_and_motion": "Zn 49%, Ga 28%"}, {"frequency_cm-1": 101, "symmetry": "A", "area_percent_of_strongest": 7, "kinetic_energy_and_motion": "Ga 31%, Zn 27%, S 23%"}, {"frequency_cm-1": 112, "symmetry": "A", "area_percent_of_strongest": 11, "kinetic_energy_and_motion": "Ga 57%, Te 22%, S 16%"}, {"frequency_cm-1": 131, "symmetry": "A", "area_percent_of_strongest": 15, "kinetic_energy_and_motion": "Ga 44%, S 28%, Zn 23%"}, {"frequency_cm-1": 152, "symmetry": "A", "area_percent_of_strongest": 47, "kinetic_energy_and_motion": "Ga 42%, S 40%"}, {"frequency_cm-1": 179, "symmetry": "A", "area_percent_of_strongest": 11, "kinetic_energy_and_motion": "Zn 45%, Te 38%"}, {"frequency_cm-1": 194, "symmetry": "A", "area_percent_of_strongest": 100, "kinetic_energy_and_motion": "S 50%, Ga 30%, Te 19%"}, {"frequency_cm-1": 210, "symmetry": "A", "area_percent_of_strongest": 14, "kinetic_energy_and_motion": "Ga 51%, Te 39%"}, {"frequency_cm-1": 231, "symmetry": "A", "area_percent_of_strongest": 3, "kinetic_energy_and_motion": "S 46%, Ga 34%"}, {"frequency_cm-1": 245, "symmetry": "A", "area_percent_of_strongest": 10, "kinetic_energy_and_motion": "S 55%, Zn 24%, Ga 21%; stretches Zn–S"}, {"frequency_cm-1": 258, "symmetry": "A", "area_percent_of_strongest": 9, "kinetic_energy_and_motion": "S 46%, Ga 32%, Zn 22%"}, {"frequency_cm-1": 304, "symmetry": "A", "area_percent_of_strongest": 8, "kinetic_energy_and_motion": "S 81%, Ga 17%; stretches Ga–S and Zn–S"}, {"frequency_cm-1": 309, "symmetry": "A", "area_percent_of_strongest": 8, "kinetic_energy_and_motion": "S 73%, Ga 26%; stretches Ga–S"}, {"frequency_cm-1": 323, "symmetry": "A", "area_percent_of_strongest": 3, "kinetic_energy_and_motion": "S 83%, Ga 16%; stretches Ga–S"}, {"frequency_cm-1": 335, "symmetry": "A", "area_percent_of_strongest": 3, "kinetic_energy_and_motion": "S 82%, Ga 18%; stretches Ga–S"}, {"frequency_cm-1": 341, "symmetry": "A", "area_percent_of_strongest": 5, "kinetic_energy_and_motion": "S 84%, Ga 16%; stretches Ga–S"}, {"frequency_cm-1": 344, "symmetry": "A", "area_percent_of_strongest": 3, "kinetic_energy_and_motion": "S 86%; stretches Ga–S"}], "optical_modes_by_where_symmetry_allows_them": {"Raman and infrared": "18A"}, "mean_electronic_permittivity": 6.35}, "structure": {"cell": {"a": 5.481, "b": 5.557, "c": 6.489, "alpha": 112.6, "beta": 112.85, "gamma": 92.03}, "sites": [["Zn", "1a", 0, 0, 0], ["Ga", "1a", 0.5234, 0.4839, 0.0059], ["Ga", "1a", 0.7853, 0.2654, 0.5238], ["Te", "1a", 0.3832, 0.8587, 0.2974], ["S", "1a", 0.1449, 0.1357, 0.7565], ["S", "1a", 0.6459, 0.6112, 0.7554], ["S", "1a", 0.8855, 0.3678, 0.2513]], "relaxed_in": "r²SCAN", "starting_structure": "a calculated one from the Open Quantum Materials Database"}, "ground_state": {"method": "r²SCAN", "program": "dft", "energy_above_hull_meV_per_atom": 31, "magnetic_order": "none"}, "notes_on_the_results": {"notes": ["In the vibration at 194 cm⁻¹, with the largest move of an atom taken as 0.1 Å, the first-order changes of length include 0.00 to +0.03 Å for Ga–S (2.29 to 2.32 Å long, and changing most at 2.29), +0.03 Å for Zn–S (2.35 to 2.37 Å long), +0.04 to +0.11 Å for Ga–Te (2.59 Å long) and −0.03 Å for Zn–Te (2.62 Å long).", "For the three strongest lines, the sites with at least 15% of the kinetic energy are: Ga2 (26%), S2 (21%), Te (19%) and S1 (18%) in the A line at 194 cm⁻¹; S3 (36%) and Ga2 (32%) in the A line at 152 cm⁻¹; Ga1 (40%) and Zn (23%) in the A line at 131 cm⁻¹. An element's sites are numbered in the structure's order.", "With a least direct gap of only 2.15 eV in r²SCAN, the Raman strengths are rough, and in our test a gap of 1.2 eV gave ZnO the wrong strongest line. They grow fast as a gap narrows, so any error in the gap shows in them, and a laser of 2.33 eV that is near the real gap, or above it, gives other strengths, by resonance.", "Polar modes are given at their transverse frequencies, with only the Raman area that is scattered within about 15 cm⁻¹ of those. Their longitudinal and oblique waves scatter at other frequencies, up to 376 cm⁻¹, and are left out of the lines, the total and the shares."]}, "run_times": {"this_property": ["r²SCAN DFPT Γ-point phonons, permittivity and Born charges with their ground state (7 atoms, 100 k-points, further k-points of its own for the field's response): 55 s on 16 vCPUs (AMD EPYC).", "r²SCAN DFPT Raman tensors and χ⁽²⁾ with their ground state (7 atoms, 80 k-points, 448-point k-mesh for the density and further k-points of its own for the field's response): 3.8 min on 16 vCPUs (AMD EPYC).", "Together these used 75 vCPU-minutes."]}}